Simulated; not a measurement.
{"formula": "Nb5Si2P", "space_group": "I4/mcm", "property": "orbital make-up of the electronic states", "method": {"name": "r²SCAN, with Löwdin's projections of the states", "program": "our DFT code", "known_error": "In our tests on 61 crystals, our DFT code and VASP agreed within 0.05 eV on a centre and 1 point on a share nine times in ten, but another choice of orbitals often changes a share by 10 to 60% of itself, and typically moves a centre by 0.1 eV, or by 0.3 for an early metal's d and 0.7 for a metal's p."}, "notes": ["Our DFT code projects the states on free atoms' orbitals, made orthogonal by Löwdin's method, and our own script averages over energy, so counts and shares are approximate.", "A shell's centre is the mean energy of the middle 80% of its filled states, over all its element's atoms, and its marks are the means around their 10% and 90% points. Its count includes its share of the bonds, so a formally empty shell has one too.", "Energies are from the Fermi level, and states are counted down to −17 eV. A shell may have gaps between its marks, so its centre is a mean and needn't be a level. Weight in a distant band can pull a mark far out, and the centre too.", "Densities of states are of both spins, and are converged to about 5%, except beside narrow peaks and in dips. Those at the Fermi level are averaged over about 0.1 eV, so beside a steep edge they take in its tail.", "The rest of the states lies in shells that aren't named, such as most elements' outer s, or in no orbital, as between the atoms. Most metals' empty p shells aren't projected on, so their neighbours' counts and shares take in part of that weight."], "values": {"filled_shells": {"Nb 4d": {"electrons_per_atom": 4.4, "centre_eV": -2.85, "lower_mark_eV": -6.4, "upper_mark_eV": -0.8}, "Si 3p": {"electrons_per_atom": 2.8, "centre_eV": -4.26, "lower_mark_eV": -7.1, "upper_mark_eV": -2.1}, "P 3p": {"electrons_per_atom": 3.5, "centre_eV": -4.94, "lower_mark_eV": -6.2, "upper_mark_eV": -3.1}}, "states_at_the_fermi_level_per_eV_per_atom": 0.52, "mean_states_per_eV_per_atom_in_ranges_from_the_fermi_level": {"−1.5 to 0 eV": 0.41, "−0.3 to 0 eV": 0.44, "0 to 0.3 eV": 0.53, "0 to 1.5 eV": 0.74}, "shares_at_the_fermi_level_percent": {"Nb 4d": 87, "Si 3p": 5, "P 3p": 2, "the rest": 6}, "states_at_the_fermi_level_per_eV_per_atom_of_its_element": {"Nb 4d": 0.73, "Si 3p": 0.11, "P 3p": 0.09}}, "structure": {"cell": {"a": 6.537, "c": 11.849}, "sites": [["Nb", "4c", 0, 0, 0], ["Nb", "16l", 0.1664, 0.6664, 0.1498], ["Si", "8h", 0.371, 0.871, 0], ["P", "4a", 0, 0, 0.25]], "relaxed_in": "r²SCAN", "starting_structure": "a calculated one from the Alexandria database"}, "ground_state": {"method": "r²SCAN", "program": "our DFT code", "energy_above_hull_meV_per_atom": 49, "magnetic_order": "none"}, "notes_on_the_results": {"notes": ["Within 1.5 eV of the Fermi level the density of states, per eV and atom and averaged over about 0.1 eV, is highest (1.04) at +1.45 eV. Within 1.5 eV of the Fermi level it is lowest (0.22) at −0.75 eV."]}, "run_times": {"this_property": ["Our DFT code, r²SCAN single point with density of states (16 atoms, 6×6×6 k-mesh, 12×12×12 k-mesh for the density of states): 27 s on 16 vCPUs (AMD EPYC)."]}}